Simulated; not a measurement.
{"formula": "Co2Pd2O7", "space_group": "Fd-3m", "property": "orbital make-up of the electronic states", "method": {"name": "r²SCAN+U (U = 2.3 eV on Co), with Löwdin's projections of the states", "program": "our DFT code", "known_error": "In our tests on eleven compounds of Cr to Ni, VASP's U, which acts on other orbitals than our DFT code's, gave the d states 1 to 9 points more of the valence edge, in one made the lowest empty state another band's, and moved the d states' centre up by up to 0.4 eV and the anion's p down by up to 0.6 in the five where those were compared, while another choice of orbitals often changes a share by 10 to 60% of itself."}, "notes": ["Our DFT code projects the states on free atoms' orbitals, made orthogonal by Löwdin's method, and our own script averages over energy, so counts and shares are approximate.", "A shell's centre is the mean energy of the middle 80% of its filled states, over all its element's atoms, and its marks are the means around their 10% and 90% points. Its count includes its share of the bonds, so a formally empty shell has one too.", "What a shell has below the lowest energy that is counted, as in the 2s bands of N, O and F, is left out, so its count can be short.", "Energies are from the Fermi level, and states are counted down to −12 eV. A shell may have gaps between its marks, so its centre is a mean and needn't be a level. Weight in a distant band can pull a mark far out, and the centre too.", "The U lowers the filled states of the shell that it acts on and raises the empty ones, so these figures depend on its size.", "Densities of states are of both spins, and are converged to about 5%, except beside narrow peaks and in dips. Those at the Fermi level are averaged over about 0.1 eV, so beside a steep edge they take in its tail.", "The rest of the states lies in shells that aren't named, such as most elements' outer s, or in no orbital, as between the atoms. Most metals' empty p shells aren't projected on, so their neighbours' counts and shares take in part of that weight.", "The remaining notes are on the crystal's structure and ground state.", "r²SCAN+U can choose the wrong magnetic order, or give one to a crystal that really has none."], "caution": "The crystal's structure or ground state is in some doubt; see the notes after the results.", "structure": {"origin_choice": 2, "cell": {"a": 9.625}, "sites": [["Co", "16c", 0, 0, 0], ["Pd", "16d", 0.5, 0.5, 0.5], ["O", "8a", 0.125, 0.125, 0.125], ["O", "48f", 0.3997, 0.125, 0.125]], "relaxed_in": "r²SCAN+U (U = 2.3 eV on Co)", "starting_structure": "a calculated one from the Alexandria database"}, "values": {"filled_shells": {"Co 3d": {"electrons_per_atom": 7.1, "centre_eV": -3.05, "lower_mark_eV": -5.4, "upper_mark_eV": -1.1}, "Pd 4d": {"electrons_per_atom": 7.8, "centre_eV": -4.06, "lower_mark_eV": -7.0, "upper_mark_eV": -1.2}, "O 2p": {"electrons_per_atom": 4.8, "centre_eV": -3.39, "lower_mark_eV": -6.6, "upper_mark_eV": -0.8}}, "states_at_the_fermi_level_per_eV_per_atom": 0.33, "mean_states_per_eV_per_atom_in_ranges_from_the_fermi_level": {"−1.5 to 0 eV": 0.83, "−0.3 to 0 eV": 0.22, "0 to 0.3 eV": 0.28, "0 to 1.5 eV": 0.12}, "shares_at_the_fermi_level_percent": {"O 2p": 79, "Co 3d": 12, "Pd 4d": 8, "the rest": 2}, "states_at_the_fermi_level_per_eV_per_atom_of_its_element": {"Co 3d": 0.21, "Pd 4d": 0.14, "O 2p": 0.4}}, "ground_state": {"method": "r²SCAN+U", "program": "our DFT code", "energy_above_hull_meV_per_atom": 136, "magnetic_order": "ferromagnetic"}, "notes_on_the_results": {"notes": ["Within 1.5 eV of the Fermi level the density of states, per eV and atom and averaged over about 0.1 eV, is highest (1.39) at −1.00 eV. It stays above half of that from −2.28 to −0.58 eV, which reaches beyond those 1.5 eV. Unaveraged, it is under 0.002, as in a gap or a very light band, from about +0.77 to +1.47 eV.", "The remaining notes are on the crystal's structure and ground state.", "The Co ions lie on a symmetry axis and, by a rough count from the net moment, may have their d level partly filled, and no run started from a Jahn–Teller distortion that alternates from ion to ion. So r²SCAN+U could have missed a gap that needs such a distortion, or an order of the orbitals or charges.", "The electrons with a U may settle in several states, and this is the lowest that a search found in this cell.", "The crystal comes out as a metal with its U, which suits insulators: a U favours moments, and an order of charges or orbitals that would open a gap can be missed."]}, "run_times": {"this_property": ["Our DFT code, r²SCAN+U single point with density of states (22 atoms, 7×7×7 k-mesh, 12×12×12 k-mesh for the density of states, spin-polarised): 43 s on 16 vCPUs (AMD EPYC)."]}}